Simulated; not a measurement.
{"formula": "CsSb(SO4)2", "space_group": "P2_12_12_1", "property": "refractive index and optical absorption", "method": {"name": "r²SCAN by independent particles, moved to HSE06's gap, without excitons, local fields, phonons or spin–orbit coupling", "program": "dft", "known_error": "In our tests on 54 crystals with direct gaps over 1.2 eV, it missed the refractive index measured below the gap by 3% on average, while Abbe numbers were about a quarter too high, and absorption near the edge was often only half the measured."}, "notes": ["If p, d or f levels of Sb form a band edge, spin–orbit coupling mixes them, which can shrink the spread between polarisations.", "The remaining notes are on the crystal's structure and ground state.", "The gap in r²SCAN is typically 20 to 30% too narrow, by our tests."], "caution": "Some of these results are doubtful; see the notes after them.", "structure": {"cell": {"a": 5.26, "b": 9.715, "c": 14.987}, "sites": [["Cs", "4a", 0.237, 0.1625, 0.2607], ["Sb", "4a", 0.2092, 0.5098, 0.4805], ["S", "4a", 0.2299, 0.1733, 0.903], ["S", "4a", 0.2367, 0.1548, 0.5851], ["O", "4a", 0.0072, 0.0716, 0.6114], ["O", "4a", 0.0074, 0.8707, 0.3931], ["O", "4a", 0.0319, 0.9316, 0.1175], ["O", "4a", 0.0601, 0.1179, 0.8362], ["O", "4a", 0.1368, 0.1425, 0.9954], ["O", "4a", 0.2184, 0.3318, 0.8932], ["O", "4a", 0.2402, 0.2823, 0.6347], ["O", "4a", 0.2444, 0.8319, 0.9887]], "relaxed_in": "r²SCAN", "starting_structure": "a calculated one from the Materials Project"}, "values": {"refractive_index_at_long_wavelengths": 1.71, "electronic_permittivity": 2.92, "refractive_index_at_589_nm": 1.73, "refractive_index_at_589_nm_by_polarisation": {"along a": 1.76, "along b": 1.74, "along c": 1.71}, "birefringence_at_long_wavelengths": 0.045, "birefringence_at_589_nm": 0.051, "abbe_number": 44, "onset_of_direct_absorption_at_1_per_μm_eV": 5.68, "onset_above_band_gap_eV": 0.02, "onset_of_direct_absorption_at_10_per_μm_eV": 6.04, "direct_absorption_at_589_nm_per_μm": 0, "efficiency_of_an_ideal_solar_cell_0.5_μm_thick_by_direct_absorption_percent": 0.0}, "ground_state": {"method": "r²SCAN", "program": "dft", "energy_above_hull_meV_per_atom": 0, "magnetic_order": "none"}, "notes_on_the_results": {"notes": ["Every transition is moved up by 0.92 eV, which makes the least direct gap 5.68 eV, as in HSE06. That is also its band gap, to within 0.02 eV.", "The transition across r²SCAN's least direct gap, at Γ, is allowed: its Kane energy 2|p|²/m is 1.12 eV, as a mean over polarisations (0.00 along a, 3.0 along b and 0.38 along c). That is summed over the 2 transitions within about 0.03 eV of the lowest. Another strong transition lies only 0.03 eV higher, and isn't counted.", "Some polarisation reaches 1 per μm at 5.68 eV, and at 5.93 eV all of them do, a spread of 0.25 eV. By axis, it is first reached at 5.93 eV along a, 5.68 eV along b and 5.69 eV along c.", "Up to 13 eV, the mean ε₂, smoothed by 0.1 eV, has 5 peaks, of which the lowest in energy and the most prominent are 2.0 at 6.3 eV, 2.6 at 7.0 eV, 2.5 at 7.6 eV and 2.5 at 8.3 eV.", "Spin–orbit coupling, which is left out, narrows the least direct gap by 0.09 eV, and may move the onsets by as much.", "The onsets share the error of HSE06's gap. In our tests on crystals other than halides to which it gave 4 to 6 eV, HSE06 missed 14 measured band gaps by 0.4 eV on average, nearly always too narrow, and 28 edges of absorption by as much, either way."]}, "run_times": {"this_property": ["HSE06 single point with band energies (48 atoms, 8 k-points, bands at 5 k-points): 41 s on 32 vCPUs (AMD EPYC).", "r²SCAN single point with independent-particle optics (48 atoms, 30 k-points, 324 bands, k·p interpolation between the k-points): 85 s on 16 vCPUs (AMD EPYC).", "r²SCAN single point with independent-particle optics (48 atoms, 30 k-points, 1 k-point for the optics, 96 empty bands): 53 s on 16 vCPUs (AMD EPYC).", "Together these used 59 vCPU-minutes."]}}